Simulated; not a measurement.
{"formula": "LaCmO2Br2", "space_group": "P4mm", "property": "band gap", "method": {"name": "HSE06, without phonons or spin–orbit coupling, but for the values that name the coupling", "program": "dft", "known_error": "We have no test on such magnets, and in our tests on four magnetic dioxides of actinides HSE06 missed the measured gap by 0.3 eV on average."}, "notes": ["Whether the gap is direct is judged in the zone of the magnetic cell, which is twice as large as the crystal's primitive cell and folds its bands.", "That is with the moments along c, and is only an estimate, since a magnet's band edges may be other states in the two methods.", "The remaining notes are on the crystal's structure and ground state.", "Nearly all the compounds of Cm from which the hull is built are copies of like elements' compounds, so a missing competing phase is likelier than usual.", "r²SCAN+rVV10 can choose the wrong magnetic order, or give one to a crystal that really has none."], "caution": "The crystal's structure or ground state is in some doubt; see the notes after the results.", "structure": {"cell": {"a": 4.061, "c": 7.495}, "sites": [["La", "1a", 0, 0, 0], ["Cm", "1b", 0.5, 0.5, 0.3187], ["O", "2c", 0.5, 0, 0.1648], ["Br", "1a", 0, 0, 0.5183], ["Br", "1b", 0.5, 0.5, 0.7986]], "relaxed_in": "r²SCAN+rVV10", "starting_structure": "a guess, made by putting other elements into another crystal's structure, with its cell estimated from like compounds, by learned potentials and a fit to DFT's volumes"}, "values": {"band_gap_eV": 5.32, "gap_type": "direct", "least_direct_gap_eV": 5.32, "band_gap_with_spin_orbit_eV": 4.76}, "ground_state": {"method": "r²SCAN+rVV10", "program": "dft", "energy_above_hull_meV_per_atom": 9, "band_gap_eV": 4.14, "band_gap_with_spin_orbit_eV": 3.58, "magnetic_order": "antiferromagnetic"}, "notes_on_the_results": {"notes": ["The gap with spin–orbit coupling is HSE06's, less the 0.56 eV that the coupling takes from the gap in r²SCAN+rVV10 on this structure.", "The remaining notes are on the crystal's structure and ground state.", "The crystal's relaxation moved far from the starting structure.", "The crystal's strongest bonds, judged by their lengths, formed layers before its relaxation, and now form a three-dimensional network."]}, "run_times": {"this_property": ["HSE06 single point with band energies (12 atoms, 32 k-points, bands at 4 k-points, spin-polarised): 3.8 min on 16 vCPUs (Intel Xeon)."]}}